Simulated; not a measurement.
{"formula": "ZnCr5S8", "space_group": "I-4m2", "property": "refractive index and optical absorption", "method": {"name": "r²SCAN by independent particles, moved to HSE06's gap, without excitons, local fields, phonons or spin–orbit coupling", "program": "dft", "known_error": "We have no test on magnets, and in our tests on 54 other crystals with direct gaps over 1.2 eV, it missed the refractive index measured below the gap by 3% on average."}, "notes": ["HSE06 can open a false gap in a magnetic chalcogenide, pnictide or intermetallic compound of V, Cr, Fe, Co or Ni that is really a metal, or make a real gap far too wide: in one of our tests three times the measured one.", "The onsets share the error of HSE06's gap. In our tests on 44 magnetic insulators of 3d metals, HSE06 missed the measured gap, mostly an edge of absorption, by 0.7 eV on average, and was usually too wide.", "Coordinates of k are in the reciprocal axes of the conventional cell.", "The remaining notes are on the crystal's structure and ground state.", "r²SCAN can choose the wrong magnetic order, or give one to a crystal that really has none."], "caution": "Some of these results are doubtful; see the notes after them.", "values": {"refractive_index_at_long_wavelengths": 2.91, "electronic_permittivity": 8.44, "refractive_index_at_589_nm": 3.24, "refractive_index_at_589_nm_by_polarisation": {"across c": 3.18, "along c": 3.41}, "birefringence_at_long_wavelengths": 0.01, "birefringence_at_589_nm": 0.228, "abbe_number": null, "onset_of_direct_absorption_at_1_per_μm_eV": 1.66, "onset_above_band_gap_eV": 0.59, "onset_of_direct_absorption_at_10_per_μm_eV": 2.06, "direct_absorption_at_589_nm_per_μm": 8.9, "efficiency_of_an_ideal_solar_cell_0.5_μm_thick_by_direct_absorption_percent": 16.6}, "structure": {"cell": {"a": 7.228, "c": 9.652}, "sites": [["Zn", "2a", 0, 0, 0], ["Cr", "2c", 0, 0.5, 0.25], ["Cr", "8i", 0.2506, 0, 0.3755], ["S", "8i", 0.2195, 0, 0.6263], ["S", "8i", 0.2746, 0, 0.1282]], "relaxed_in": "r²SCAN", "starting_structure": "a calculated one from the Alexandria database"}, "ground_state": {"method": "r²SCAN", "program": "dft", "energy_above_hull_meV_per_atom": 19, "magnetic_order": "ferromagnetic"}, "notes_on_the_results": {"notes": ["Every transition is moved up by 1.18 eV, which makes the least direct gap 1.66 eV, as in HSE06. The band gap in HSE06 is 1.07 eV, and without phonons nothing is absorbed between the two.", "The transition across r²SCAN's least direct gap, at a point near k = (0, 0, 0.45), is weak: its Kane energy 2|p|²/m is 0.04 eV, as a mean over polarisations (0.07 across c and 0.00 along c). That is summed over the 2 transitions within about 0.03 eV of the lowest. The first transition at that point whose mean Kane energy is 1 eV or more lies 1.29 eV higher.", "The polarisations' onsets lie close together: their spread, from where one reaches 1 per μm to where all do, is 0.01 eV.", "Up to 9 eV, the mean ε₂, smoothed, has peaks of 3.2 at 2.2 eV, 7.4 at 3.0 eV, 8.7 at 5.1 eV and 8.6 at 6.6 eV.", "Light of 589 nm lies above the direct gap, so the index there is the real part of a complex one, which we haven't tested and which can change fast with the wavelength. The mean index rises by 0.2143 from 656 to 486 nm, for an Abbe number of 10.5, which doesn't count, since the crystal absorbs at or near those wavelengths.", "Sunlight (AM1.5G) offers 44.8 mA/cm² above the band gap of 1.07 eV, of which a film 500 nm thick on a mirror, with no reflection at its front, absorbs 23.6 by direct transitions. With only the radiative loss of a perfect absorber with that gap, a film's efficiency would be 16.6%. With so indirect a gap a real film also absorbs with a phonon's help, as silicon does, and could be far more efficient. That is as uncertain as the absorption near the edge.", "The shift exceeds the gap that it corrects, so the strength of the absorption near the edge is uncertain. Where that absorption is strong, the index is uncertain too, even at long wavelengths. In a magnet one shift for all transitions is crude, and those within an ion's own shell, which colour many such crystals, are missing.", "The remaining notes are on the crystal's structure and ground state.", "The crystal's relaxation began in space group F-43m with 14 atoms in the primitive cell, and didn't keep that symmetry.", "The gap depends on the magnetic order: on the k-points of the final runs in r²SCAN, an order with opposed spins at +6.9 meV per Cr has a gap about 0.5 eV wider than the given order's.", "Calculated moments can open a gap as narrow as this crystal's in one that is really a metal, as r²SCAN's do in TaSe₂, though a real gap may also be wider."]}, "run_times": {"this_property": ["HSE06 single point with band energies (14 atoms, 3×3×3 k-mesh, bands at 6 k-points, spin-polarised): 68 s on 16 vCPUs (Intel Xeon).", "r²SCAN single point with independent-particle optics, 2 runs (14 atoms, 144 k-points, spin-polarised): 72 s (1 k-point for the optics, 43 empty bands) and 13 min (76 empty bands) on 4 vCPUs (AMD EPYC).", "Together these used 75 vCPU-minutes."]}}